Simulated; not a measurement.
{"series": "XPS shifts: pairs of H in oxygen vacancies in amorphous In–Ga–Zn oxides with In:Ga = 1:1", "what_changes": "Zn's share of the cations, and the rate of cooling where the members' names differ in it", "about": "These values are gathered from the members' own records, and the series may have further members that aren't given here. A pair of members is compared in the methods that have both. The methods disagree on it if two put it in opposite orders, each by more than any stated margin, and it's otherwise too close to tell if one is within that margin. Signs are counted likewise. A percentage is null where the mean size is within the margin. Agreement between methods doesn't show that they're right.", "quantities": [{"quantity": "the mean over a film of the Ga 2p shift of the nearest metal to an H on metal at charge +2, with the hole, in eV", "methods_and_checks": ["Plane-wave PAW DFT in VASP 6.6.1, with the potentials In_d, Ga_d_GW, Zn, O and H, at 450 eV, in a periodic amorphous cell of about 72 metal atoms, made self-consistent at the one k-point (¼, ¼, ¼). Each run begins with a rough one in PBEsol, which in a charged cell gives a BRMIX warning, as it starts from neutral atoms. Every run is a single point at a structure that r²SCAN relaxed in our DFT code, in a cell that a learned potential had quenched. A defect's structure is a minimum from a search about one site. It needn't be the lowest there, nor its charge the stable one. The cell has one defect for about 100 O, and a uniform background cancels any charge. Its O are matched to the perfect film's by the least movement, which also names any vacant site, and a distance from the defect is from the nearest of that site and its H. r²SCAN and LAK are meta-GGAs, and HSE06 is a screened hybrid. A shift is a core electron's binding energy, as XPS sees it, less its element's mean in the perfect cell. An initial-state shift has no hole, and is that of the depth of r²SCAN's 1s level, for the metals too. A shift with the hole comes from the cost in total energy of taking an electron from one atom's O 1s, In 3d, Ga 2p or Zn 2p shell and out of the cell, while the valence electrons relax, without spin, and the atoms and the other core electrons are held. That cost less the 1s level's depth is set against its mean over eight O, or two atoms of that metal, drawn at random from the perfect cell, and the difference is added to the initial-state shift. A defect's cell is aligned with the perfect one on the levels of the half of the atoms that lie furthest from the defect. The atoms described are any hydroxyl's O, the nearest metal to any H on metal and, where electrons are trapped, the nearby metal or pair of metals whose spheres gain most s electrons in r²SCAN. Beside an H, those must also match the metals that hold the electrons in our DFT code. If that leaves no O or no metal, the most changed one is added, which is that within 4 Å whose 1s level the defect moves most, up or down. In, Ga and Zn count as bonded to O within 2.65, 2.35 and 2.5 Å, and to H within 2.45, 2.2 and 2.25, and H to O within 1.3. An initial-state shift can have the wrong sign beside a defect: in our first 450 or so defects, r²SCAN's hole added 0.4 to 1.0 eV at a hydroxyl, and took 0.3 to 1.0 eV from a metal with trapped electrons, 0.2 ± 0.1 from a hydride's metal and 0.1 ± 0.2 from an O beside a vacancy. Beside a charged defect that was alone, with no free carriers, the shifts would be roughly 0.2 eV higher for each positive charge and lower for each negative one, which can be 100% of them, and that isn't added. The few drawn atoms leave the zero of the shifts with a hole unsure by about 0.04 eV, or 8% of a shift of 0.5 eV. In five defects' cells, a cutoff of 600 eV or four k-points moved r²SCAN's shifts by at most 0.01 eV, or 2% of their mean size. Between gases, such shifts were within about 5% of those of PySCF with all electrons, though each metal had only two or three gases. No larger cell was tried, and no second code has repeated a film. Against hydroxyls' measured O 1s shifts in eight crystalline hydroxides and oxyhydroxides, r²SCAN's were 14% (0.16 eV) off on average, mostly too small, which passes our bar of 25%. LAK's and HSE06's were 12% off. In amorphous InGaZnO₄, ZnGa₂O₄ and ZnAl₂O₄, seven separations of O 1s from a metal's line, less the same in that metal's own oxide, were 92% (0.23 eV) off in r²SCAN, which misses that bar, though the sources themselves scatter by 0.1 to 0.3 eV. The shifts of metal–metal bonds in GaSe and InSe had the right sign and were 33% too small, but are too few for a test. No shift at a vacancy or a hydride was checked. Sites with no such form, which can be most of them, give no value. Two sites that lead to one form count once, and a quantity is over those that have it in all its methods. The methods share their atoms, so they can agree on a difference that is only the sample's scatter."], "members": [{"member": "In:Ga:Zn = 1:1:0, cooled at 10 K/ps", "note": "Over 7 values, with a standard error of about 0.11. In 1, the form relaxes to another structure in HSE06.", "r²SCAN": 0.32, "LAK": 0.33, "HSE06": 0.34}, {"member": "In:Ga:Zn = 1:1:1, cooled at 10 K/ps", "note": "Over 6 values, with a standard error of about 0.09. In 1, the form leaves a lasting rearrangement of the film.", "r²SCAN": 0.35, "LAK": 0.36, "HSE06": 0.36}], "agreement": {"margin": 0.16, "all methods": {"on_each_member's_sign": {"agree": 2, "disagree": 0}, "on_each_pair's_order": {"agree": 0, "disagree": 0, "too_close_to_tell": 1}}, "LAK against r²SCAN": {"on_each_member's_sign": {"agree": 2, "disagree": 0}, "on_each_pair's_order": {"agree": 0, "disagree": 0, "too_close_to_tell": 1}, "mean_difference": 0.01, "mean_absolute_difference_as_percent_of_the_mean_size": 3.0, "mean_absolute_difference_in_changes_between_members_as_percent_of_their_mean_size": null}, "HSE06 against r²SCAN": {"on_each_member's_sign": {"agree": 2, "disagree": 0}, "on_each_pair's_order": {"agree": 0, "disagree": 0, "too_close_to_tell": 1}, "mean_difference": 0.015, "mean_absolute_difference_as_percent_of_the_mean_size": 4.5, "mean_absolute_difference_in_changes_between_members_as_percent_of_their_mean_size": null}}}, {"quantity": "the mean over a film of the Ga 2p shift of the nearest metal to an H on metal at charge 0, with the hole, in eV", "methods_and_checks": ["Plane-wave PAW DFT in VASP 6.6.1, with the potentials In_d, Ga_d_GW, Zn, O and H, at 450 eV, in a periodic amorphous cell of about 72 metal atoms, made self-consistent at the one k-point (¼, ¼, ¼). Each run begins with a rough one in PBEsol, which in a charged cell gives a BRMIX warning, as it starts from neutral atoms. Every run is a single point at a structure that r²SCAN relaxed in our DFT code, in a cell that a learned potential had quenched. A defect's structure is a minimum from a search about one site. It needn't be the lowest there, nor its charge the stable one. The cell has one defect for about 100 O, and a uniform background cancels any charge. Its O are matched to the perfect film's by the least movement, which also names any vacant site, and a distance from the defect is from the nearest of that site and its H. r²SCAN and LAK are meta-GGAs, and HSE06 is a screened hybrid. A shift is a core electron's binding energy, as XPS sees it, less its element's mean in the perfect cell. An initial-state shift has no hole, and is that of the depth of r²SCAN's 1s level, for the metals too. A shift with the hole comes from the cost in total energy of taking an electron from one atom's O 1s, In 3d, Ga 2p or Zn 2p shell and out of the cell, while the valence electrons relax, without spin, and the atoms and the other core electrons are held. That cost less the 1s level's depth is set against its mean over eight O, or two atoms of that metal, drawn at random from the perfect cell, and the difference is added to the initial-state shift. A defect's cell is aligned with the perfect one on the levels of the half of the atoms that lie furthest from the defect. The atoms described are any hydroxyl's O, the nearest metal to any H on metal and, where electrons are trapped, the nearby metal or pair of metals whose spheres gain most s electrons in r²SCAN. Beside an H, those must also match the metals that hold the electrons in our DFT code. If that leaves no O or no metal, the most changed one is added, which is that within 4 Å whose 1s level the defect moves most, up or down. In, Ga and Zn count as bonded to O within 2.65, 2.35 and 2.5 Å, and to H within 2.45, 2.2 and 2.25, and H to O within 1.3. An initial-state shift can have the wrong sign beside a defect: in our first 450 or so defects, r²SCAN's hole added 0.4 to 1.0 eV at a hydroxyl, and took 0.3 to 1.0 eV from a metal with trapped electrons, 0.2 ± 0.1 from a hydride's metal and 0.1 ± 0.2 from an O beside a vacancy. Beside a charged defect that was alone, with no free carriers, the shifts would be roughly 0.2 eV higher for each positive charge and lower for each negative one, which can be 100% of them, and that isn't added. The few drawn atoms leave the zero of the shifts with a hole unsure by about 0.04 eV, or 8% of a shift of 0.5 eV. In five defects' cells, a cutoff of 600 eV or four k-points moved r²SCAN's shifts by at most 0.01 eV, or 2% of their mean size. Between gases, such shifts were within about 5% of those of PySCF with all electrons, though each metal had only two or three gases. No larger cell was tried, and no second code has repeated a film. Against hydroxyls' measured O 1s shifts in eight crystalline hydroxides and oxyhydroxides, r²SCAN's were 14% (0.16 eV) off on average, mostly too small, which passes our bar of 25%. LAK's and HSE06's were 12% off. In amorphous InGaZnO₄, ZnGa₂O₄ and ZnAl₂O₄, seven separations of O 1s from a metal's line, less the same in that metal's own oxide, were 92% (0.23 eV) off in r²SCAN, which misses that bar, though the sources themselves scatter by 0.1 to 0.3 eV. The shifts of metal–metal bonds in GaSe and InSe had the right sign and were 33% too small, but are too few for a test. No shift at a vacancy or a hydride was checked. Sites with no such form, which can be most of them, give no value. Two sites that lead to one form count once, and a quantity is over those that have it in all its methods. The methods share their atoms, so they can agree on a difference that is only the sample's scatter."], "members": [{"member": "In:Ga:Zn = 1:1:0, cooled at 10 K/ps", "note": "Over 9 values, with a standard error of about 0.08. In 3, the form leaves a lasting rearrangement of the film.", "r²SCAN": -0.11, "LAK": -0.1, "HSE06": -0.11}, {"member": "In:Ga:Zn = 1:1:1, cooled at 10 K/ps", "note": "Over 7 values, with a standard error of about 0.08. In 3, the form leaves a lasting rearrangement of the film.", "r²SCAN": 0.08, "LAK": 0.08, "HSE06": 0.08}, {"member": "In:Ga:Zn = 1:1:4, cooled at 10 K/ps", "note": "Over 4 values, with a standard error of about 0.13. In 2, the form leaves a lasting rearrangement of the film.", "r²SCAN": 0.18, "LAK": 0.18, "HSE06": 0.2}], "agreement": {"margin": 0.19, "all methods": {"on_each_member's_sign": {"agree": 0, "disagree": 0, "too_close_to_tell": 3}, "on_each_pair's_order": {"agree": 1, "disagree": 0, "too_close_to_tell": 2}}, "LAK against r²SCAN": {"on_each_member's_sign": {"agree": 0, "disagree": 0, "too_close_to_tell": 3}, "on_each_pair's_order": {"agree": 1, "disagree": 0, "too_close_to_tell": 2}, "mean_difference": 0.00333, "mean_absolute_difference_as_percent_of_the_mean_size": null, "mean_absolute_difference_in_changes_between_members_as_percent_of_their_mean_size": 3.4}, "HSE06 against r²SCAN": {"on_each_member's_sign": {"agree": 0, "disagree": 0, "too_close_to_tell": 3}, "on_each_pair's_order": {"agree": 1, "disagree": 0, "too_close_to_tell": 2}, "mean_difference": 0.00667, "mean_absolute_difference_as_percent_of_the_mean_size": null, "mean_absolute_difference_in_changes_between_members_as_percent_of_their_mean_size": 6.9}}}, {"quantity": "the mean over a film of the In 3d shift of the nearest metal to an H on metal at charge 0, with the hole, in eV", "methods_and_checks": ["Plane-wave PAW DFT in VASP 6.6.1, with the potentials In_d, Ga_d_GW, Zn, O and H, at 450 eV, in a periodic amorphous cell of about 72 metal atoms, made self-consistent at the one k-point (¼, ¼, ¼). Each run begins with a rough one in PBEsol, which in a charged cell gives a BRMIX warning, as it starts from neutral atoms. Every run is a single point at a structure that r²SCAN relaxed in our DFT code, in a cell that a learned potential had quenched. A defect's structure is a minimum from a search about one site. It needn't be the lowest there, nor its charge the stable one. The cell has one defect for about 100 O, and a uniform background cancels any charge. Its O are matched to the perfect film's by the least movement, which also names any vacant site, and a distance from the defect is from the nearest of that site and its H. r²SCAN and LAK are meta-GGAs, and HSE06 is a screened hybrid. A shift is a core electron's binding energy, as XPS sees it, less its element's mean in the perfect cell. An initial-state shift has no hole, and is that of the depth of r²SCAN's 1s level, for the metals too. A shift with the hole comes from the cost in total energy of taking an electron from one atom's O 1s, In 3d, Ga 2p or Zn 2p shell and out of the cell, while the valence electrons relax, without spin, and the atoms and the other core electrons are held. That cost less the 1s level's depth is set against its mean over eight O, or two atoms of that metal, drawn at random from the perfect cell, and the difference is added to the initial-state shift. A defect's cell is aligned with the perfect one on the levels of the half of the atoms that lie furthest from the defect. The atoms described are any hydroxyl's O, the nearest metal to any H on metal and, where electrons are trapped, the nearby metal or pair of metals whose spheres gain most s electrons in r²SCAN. Beside an H, those must also match the metals that hold the electrons in our DFT code. If that leaves no O or no metal, the most changed one is added, which is that within 4 Å whose 1s level the defect moves most, up or down. In, Ga and Zn count as bonded to O within 2.65, 2.35 and 2.5 Å, and to H within 2.45, 2.2 and 2.25, and H to O within 1.3. An initial-state shift can have the wrong sign beside a defect: in our first 450 or so defects, r²SCAN's hole added 0.4 to 1.0 eV at a hydroxyl, and took 0.3 to 1.0 eV from a metal with trapped electrons, 0.2 ± 0.1 from a hydride's metal and 0.1 ± 0.2 from an O beside a vacancy. Beside a charged defect that was alone, with no free carriers, the shifts would be roughly 0.2 eV higher for each positive charge and lower for each negative one, which can be 100% of them, and that isn't added. The few drawn atoms leave the zero of the shifts with a hole unsure by about 0.04 eV, or 8% of a shift of 0.5 eV. In five defects' cells, a cutoff of 600 eV or four k-points moved r²SCAN's shifts by at most 0.01 eV, or 2% of their mean size. Between gases, such shifts were within about 5% of those of PySCF with all electrons, though each metal had only two or three gases. No larger cell was tried, and no second code has repeated a film. Against hydroxyls' measured O 1s shifts in eight crystalline hydroxides and oxyhydroxides, r²SCAN's were 14% (0.16 eV) off on average, mostly too small, which passes our bar of 25%. LAK's and HSE06's were 12% off. In amorphous InGaZnO₄, ZnGa₂O₄ and ZnAl₂O₄, seven separations of O 1s from a metal's line, less the same in that metal's own oxide, were 92% (0.23 eV) off in r²SCAN, which misses that bar, though the sources themselves scatter by 0.1 to 0.3 eV. The shifts of metal–metal bonds in GaSe and InSe had the right sign and were 33% too small, but are too few for a test. No shift at a vacancy or a hydride was checked. Sites with no such form, which can be most of them, give no value. Two sites that lead to one form count once, and a quantity is over those that have it in all its methods. The methods share their atoms, so they can agree on a difference that is only the sample's scatter."], "members": [{"member": "In:Ga:Zn = 1:1:0, cooled at 10 K/ps", "note": "Over 7 values, with a standard error of about 0.08. In 1, the form leaves a lasting rearrangement of the film.", "r²SCAN": -0.03, "LAK": -0.03, "HSE06": -0.04}, {"member": "In:Ga:Zn = 1:1:1, cooled at 10 K/ps", "note": "Over 8 values, with a standard error of about 0.06. In 4, the form leaves a lasting rearrangement of the film.", "r²SCAN": 0.04, "LAK": 0.04, "HSE06": 0.02}, {"member": "In:Ga:Zn = 1:1:2, cooled at 30 K/ps", "note": "Over 7 values, with a standard error of about 0.07. In 2, the form leaves a lasting rearrangement of the film.", "r²SCAN": 0.23, "LAK": 0.23, "HSE06": 0.25}], "agreement": {"margin": 0.11, "all methods": {"on_each_member's_sign": {"agree": 1, "disagree": 0, "too_close_to_tell": 2}, "on_each_pair's_order": {"agree": 2, "disagree": 0, "too_close_to_tell": 1}}, "LAK against r²SCAN": {"on_each_member's_sign": {"agree": 1, "disagree": 0, "too_close_to_tell": 2}, "on_each_pair's_order": {"agree": 2, "disagree": 0, "too_close_to_tell": 1}, "mean_difference": 0.0, "mean_absolute_difference_as_percent_of_the_mean_size": null, "mean_absolute_difference_in_changes_between_members_as_percent_of_their_mean_size": 0.0}, "HSE06 against r²SCAN": {"on_each_member's_sign": {"agree": 1, "disagree": 0, "too_close_to_tell": 2}, "on_each_pair's_order": {"agree": 2, "disagree": 0, "too_close_to_tell": 1}, "mean_difference": -0.00333, "mean_absolute_difference_as_percent_of_the_mean_size": null, "mean_absolute_difference_in_changes_between_members_as_percent_of_their_mean_size": 15.4}}}, {"quantity": "the mean over a film of the O 1s shift of a hydroxyl's O at charge +2, with the hole, in eV", "methods_and_checks": ["Plane-wave PAW DFT in VASP 6.6.1, with the potentials In_d, Ga_d_GW, Zn, O and H, at 450 eV, in a periodic amorphous cell of about 72 metal atoms, made self-consistent at the one k-point (¼, ¼, ¼). Each run begins with a rough one in PBEsol, which in a charged cell gives a BRMIX warning, as it starts from neutral atoms. Every run is a single point at a structure that r²SCAN relaxed in our DFT code, in a cell that a learned potential had quenched. A defect's structure is a minimum from a search about one site. It needn't be the lowest there, nor its charge the stable one. The cell has one defect for about 100 O, and a uniform background cancels any charge. Its O are matched to the perfect film's by the least movement, which also names any vacant site, and a distance from the defect is from the nearest of that site and its H. r²SCAN and LAK are meta-GGAs, and HSE06 is a screened hybrid. A shift is a core electron's binding energy, as XPS sees it, less its element's mean in the perfect cell. An initial-state shift has no hole, and is that of the depth of r²SCAN's 1s level, for the metals too. A shift with the hole comes from the cost in total energy of taking an electron from one atom's O 1s, In 3d, Ga 2p or Zn 2p shell and out of the cell, while the valence electrons relax, without spin, and the atoms and the other core electrons are held. That cost less the 1s level's depth is set against its mean over eight O, or two atoms of that metal, drawn at random from the perfect cell, and the difference is added to the initial-state shift. A defect's cell is aligned with the perfect one on the levels of the half of the atoms that lie furthest from the defect. The atoms described are any hydroxyl's O, the nearest metal to any H on metal and, where electrons are trapped, the nearby metal or pair of metals whose spheres gain most s electrons in r²SCAN. Beside an H, those must also match the metals that hold the electrons in our DFT code. If that leaves no O or no metal, the most changed one is added, which is that within 4 Å whose 1s level the defect moves most, up or down. In, Ga and Zn count as bonded to O within 2.65, 2.35 and 2.5 Å, and to H within 2.45, 2.2 and 2.25, and H to O within 1.3. An initial-state shift can have the wrong sign beside a defect: in our first 450 or so defects, r²SCAN's hole added 0.4 to 1.0 eV at a hydroxyl, and took 0.3 to 1.0 eV from a metal with trapped electrons, 0.2 ± 0.1 from a hydride's metal and 0.1 ± 0.2 from an O beside a vacancy. Beside a charged defect that was alone, with no free carriers, the shifts would be roughly 0.2 eV higher for each positive charge and lower for each negative one, which can be 100% of them, and that isn't added. The few drawn atoms leave the zero of the shifts with a hole unsure by about 0.04 eV, or 8% of a shift of 0.5 eV. In five defects' cells, a cutoff of 600 eV or four k-points moved r²SCAN's shifts by at most 0.01 eV, or 2% of their mean size. Between gases, such shifts were within about 5% of those of PySCF with all electrons, though each metal had only two or three gases. No larger cell was tried, and no second code has repeated a film. Against hydroxyls' measured O 1s shifts in eight crystalline hydroxides and oxyhydroxides, r²SCAN's were 14% (0.16 eV) off on average, mostly too small, which passes our bar of 25%. LAK's and HSE06's were 12% off. In amorphous InGaZnO₄, ZnGa₂O₄ and ZnAl₂O₄, seven separations of O 1s from a metal's line, less the same in that metal's own oxide, were 92% (0.23 eV) off in r²SCAN, which misses that bar, though the sources themselves scatter by 0.1 to 0.3 eV. The shifts of metal–metal bonds in GaSe and InSe had the right sign and were 33% too small, but are too few for a test. No shift at a vacancy or a hydride was checked. Sites with no such form, which can be most of them, give no value. Two sites that lead to one form count once, and a quantity is over those that have it in all its methods. The methods share their atoms, so they can agree on a difference that is only the sample's scatter."], "members": [{"member": "In:Ga:Zn = 1:1:0, cooled at 10 K/ps", "note": "Over 8 values, with a standard error of about 0.07. In 1, the form relaxes to another structure in HSE06.", "r²SCAN": 1.48, "LAK": 1.62, "HSE06": 1.49}, {"member": "In:Ga:Zn = 1:1:1, cooled at 10 K/ps", "note": "Over 15 values, with a standard error of about 0.12. In 2, the form leaves a lasting rearrangement of the film. In 1, the form relaxes to another structure in HSE06.", "r²SCAN": 1.43, "LAK": 1.55, "HSE06": 1.44}, {"member": "In:Ga:Zn = 1:1:2, cooled at 30 K/ps", "note": "Over 8 values, with a standard error of about 0.11. In 1, the form leaves a lasting rearrangement of the film.", "r²SCAN": 1.65, "LAK": 1.8, "HSE06": 1.68}, {"member": "In:Ga:Zn = 1:1:4, cooled at 10 K/ps", "note": "Over 6 values, with a standard error of about 0.19. In 1, the form relaxes to another structure in HSE06.", "r²SCAN": 1.42, "LAK": 1.56, "HSE06": 1.45}], "agreement": {"margin": 0.27, "all methods": {"on_each_member's_sign": {"agree": 4, "disagree": 0}, "on_each_pair's_order": {"agree": 0, "disagree": 0, "too_close_to_tell": 6}}, "LAK against r²SCAN": {"on_each_member's_sign": {"agree": 4, "disagree": 0}, "on_each_pair's_order": {"agree": 0, "disagree": 0, "too_close_to_tell": 6}, "mean_difference": 0.138, "mean_absolute_difference_as_percent_of_the_mean_size": 9.2, "mean_absolute_difference_in_changes_between_members_as_percent_of_their_mean_size": null}, "HSE06 against r²SCAN": {"on_each_member's_sign": {"agree": 4, "disagree": 0}, "on_each_pair's_order": {"agree": 0, "disagree": 0, "too_close_to_tell": 6}, "mean_difference": 0.02, "mean_absolute_difference_as_percent_of_the_mean_size": 1.3, "mean_absolute_difference_in_changes_between_members_as_percent_of_their_mean_size": null}}}, {"quantity": "the mean over a film of the O 1s shift of the most changed O within 4 Å at charge 0, with the hole, in eV", "methods_and_checks": ["Plane-wave PAW DFT in VASP 6.6.1, with the potentials In_d, Ga_d_GW, Zn, O and H, at 450 eV, in a periodic amorphous cell of about 72 metal atoms, made self-consistent at the one k-point (¼, ¼, ¼). Each run begins with a rough one in PBEsol, which in a charged cell gives a BRMIX warning, as it starts from neutral atoms. Every run is a single point at a structure that r²SCAN relaxed in our DFT code, in a cell that a learned potential had quenched. A defect's structure is a minimum from a search about one site. It needn't be the lowest there, nor its charge the stable one. The cell has one defect for about 100 O, and a uniform background cancels any charge. Its O are matched to the perfect film's by the least movement, which also names any vacant site, and a distance from the defect is from the nearest of that site and its H. r²SCAN and LAK are meta-GGAs, and HSE06 is a screened hybrid. A shift is a core electron's binding energy, as XPS sees it, less its element's mean in the perfect cell. An initial-state shift has no hole, and is that of the depth of r²SCAN's 1s level, for the metals too. A shift with the hole comes from the cost in total energy of taking an electron from one atom's O 1s, In 3d, Ga 2p or Zn 2p shell and out of the cell, while the valence electrons relax, without spin, and the atoms and the other core electrons are held. That cost less the 1s level's depth is set against its mean over eight O, or two atoms of that metal, drawn at random from the perfect cell, and the difference is added to the initial-state shift. A defect's cell is aligned with the perfect one on the levels of the half of the atoms that lie furthest from the defect. The atoms described are any hydroxyl's O, the nearest metal to any H on metal and, where electrons are trapped, the nearby metal or pair of metals whose spheres gain most s electrons in r²SCAN. Beside an H, those must also match the metals that hold the electrons in our DFT code. If that leaves no O or no metal, the most changed one is added, which is that within 4 Å whose 1s level the defect moves most, up or down. In, Ga and Zn count as bonded to O within 2.65, 2.35 and 2.5 Å, and to H within 2.45, 2.2 and 2.25, and H to O within 1.3. An initial-state shift can have the wrong sign beside a defect: in our first 450 or so defects, r²SCAN's hole added 0.4 to 1.0 eV at a hydroxyl, and took 0.3 to 1.0 eV from a metal with trapped electrons, 0.2 ± 0.1 from a hydride's metal and 0.1 ± 0.2 from an O beside a vacancy. Beside a charged defect that was alone, with no free carriers, the shifts would be roughly 0.2 eV higher for each positive charge and lower for each negative one, which can be 100% of them, and that isn't added. The few drawn atoms leave the zero of the shifts with a hole unsure by about 0.04 eV, or 8% of a shift of 0.5 eV. In five defects' cells, a cutoff of 600 eV or four k-points moved r²SCAN's shifts by at most 0.01 eV, or 2% of their mean size. Between gases, such shifts were within about 5% of those of PySCF with all electrons, though each metal had only two or three gases. No larger cell was tried, and no second code has repeated a film. Against hydroxyls' measured O 1s shifts in eight crystalline hydroxides and oxyhydroxides, r²SCAN's were 14% (0.16 eV) off on average, mostly too small, which passes our bar of 25%. LAK's and HSE06's were 12% off. In amorphous InGaZnO₄, ZnGa₂O₄ and ZnAl₂O₄, seven separations of O 1s from a metal's line, less the same in that metal's own oxide, were 92% (0.23 eV) off in r²SCAN, which misses that bar, though the sources themselves scatter by 0.1 to 0.3 eV. The shifts of metal–metal bonds in GaSe and InSe had the right sign and were 33% too small, but are too few for a test. No shift at a vacancy or a hydride was checked. Sites with no such form, which can be most of them, give no value. Two sites that lead to one form count once, and a quantity is over those that have it in all its methods. The methods share their atoms, so they can agree on a difference that is only the sample's scatter."], "members": [{"member": "In:Ga:Zn = 1:1:0, cooled at 10 K/ps", "note": "Over 8 values, with a standard error of about 0.19. In 2, the form leaves a lasting rearrangement of the film.", "r²SCAN": -0.02, "LAK": -0.02, "HSE06": -0.02}, {"member": "In:Ga:Zn = 1:1:1, cooled at 10 K/ps", "note": "Over 15 values, with a standard error of about 0.15. In 6, the form leaves a lasting rearrangement of the film. In 1, the form relaxes to another structure in HSE06.", "r²SCAN": -0.14, "LAK": -0.14, "HSE06": -0.15}, {"member": "In:Ga:Zn = 1:1:2, cooled at 30 K/ps", "note": "Over 8 values, with a standard error of about 0.16. In 2, the form leaves a lasting rearrangement of the film.", "r²SCAN": -0.1, "LAK": -0.11, "HSE06": -0.11}, {"member": "In:Ga:Zn = 1:1:4, cooled at 10 K/ps", "note": "Over 6 values, with a standard error of about 0.16. In 2, the form leaves a lasting rearrangement of the film.", "r²SCAN": 0.08, "LAK": 0.09, "HSE06": 0.09}], "agreement": {"margin": 0.28, "all methods": {"on_each_member's_sign": {"agree": 0, "disagree": 0, "too_close_to_tell": 4}, "on_each_pair's_order": {"agree": 0, "disagree": 0, "too_close_to_tell": 6}}, "LAK against r²SCAN": {"on_each_member's_sign": {"agree": 0, "disagree": 0, "too_close_to_tell": 4}, "on_each_pair's_order": {"agree": 0, "disagree": 0, "too_close_to_tell": 6}, "mean_difference": 0.0, "mean_absolute_difference_as_percent_of_the_mean_size": null, "mean_absolute_difference_in_changes_between_members_as_percent_of_their_mean_size": null}, "HSE06 against r²SCAN": {"on_each_member's_sign": {"agree": 0, "disagree": 0, "too_close_to_tell": 4}, "on_each_pair's_order": {"agree": 0, "disagree": 0, "too_close_to_tell": 6}, "mean_difference": -0.0025, "mean_absolute_difference_as_percent_of_the_mean_size": null, "mean_absolute_difference_in_changes_between_members_as_percent_of_their_mean_size": null}}}, {"quantity": "the mean over a film of the change from the perfect film in the mean initial-state shift of the O other than a hydroxyl's within 4 Å of the defect at charge +2, in eV", "methods_and_checks": ["Plane-wave PAW DFT in VASP 6.6.1, with the potentials In_d, Ga_d_GW, Zn, O and H, at 450 eV, in a periodic amorphous cell of about 72 metal atoms, made self-consistent at the one k-point (¼, ¼, ¼). Each run begins with a rough one in PBEsol, which in a charged cell gives a BRMIX warning, as it starts from neutral atoms. Every run is a single point at a structure that r²SCAN relaxed in our DFT code, in a cell that a learned potential had quenched. A defect's structure is a minimum from a search about one site. It needn't be the lowest there, nor its charge the stable one. The cell has one defect for about 100 O, and a uniform background cancels any charge. Its O are matched to the perfect film's by the least movement, which also names any vacant site, and a distance from the defect is from the nearest of that site and its H. r²SCAN and LAK are meta-GGAs, and HSE06 is a screened hybrid. A shift is a core electron's binding energy, as XPS sees it, less its element's mean in the perfect cell. An initial-state shift has no hole, and is that of the depth of r²SCAN's 1s level, for the metals too. A shift with the hole comes from the cost in total energy of taking an electron from one atom's O 1s, In 3d, Ga 2p or Zn 2p shell and out of the cell, while the valence electrons relax, without spin, and the atoms and the other core electrons are held. That cost less the 1s level's depth is set against its mean over eight O, or two atoms of that metal, drawn at random from the perfect cell, and the difference is added to the initial-state shift. A defect's cell is aligned with the perfect one on the levels of the half of the atoms that lie furthest from the defect. The atoms described are any hydroxyl's O, the nearest metal to any H on metal and, where electrons are trapped, the nearby metal or pair of metals whose spheres gain most s electrons in r²SCAN. Beside an H, those must also match the metals that hold the electrons in our DFT code. If that leaves no O or no metal, the most changed one is added, which is that within 4 Å whose 1s level the defect moves most, up or down. In, Ga and Zn count as bonded to O within 2.65, 2.35 and 2.5 Å, and to H within 2.45, 2.2 and 2.25, and H to O within 1.3. An initial-state shift can have the wrong sign beside a defect: in our first 450 or so defects, r²SCAN's hole added 0.4 to 1.0 eV at a hydroxyl, and took 0.3 to 1.0 eV from a metal with trapped electrons, 0.2 ± 0.1 from a hydride's metal and 0.1 ± 0.2 from an O beside a vacancy. Beside a charged defect that was alone, with no free carriers, the shifts would be roughly 0.2 eV higher for each positive charge and lower for each negative one, which can be 100% of them, and that isn't added. The few drawn atoms leave the zero of the shifts with a hole unsure by about 0.04 eV, or 8% of a shift of 0.5 eV. In five defects' cells, a cutoff of 600 eV or four k-points moved r²SCAN's shifts by at most 0.01 eV, or 2% of their mean size. Between gases, such shifts were within about 5% of those of PySCF with all electrons, though each metal had only two or three gases. No larger cell was tried, and no second code has repeated a film. Against hydroxyls' measured O 1s shifts in eight crystalline hydroxides and oxyhydroxides, r²SCAN's were 14% (0.16 eV) off on average, mostly too small, which passes our bar of 25%. LAK's and HSE06's were 12% off. In amorphous InGaZnO₄, ZnGa₂O₄ and ZnAl₂O₄, seven separations of O 1s from a metal's line, less the same in that metal's own oxide, were 92% (0.23 eV) off in r²SCAN, which misses that bar, though the sources themselves scatter by 0.1 to 0.3 eV. The shifts of metal–metal bonds in GaSe and InSe had the right sign and were 33% too small, but are too few for a test. No shift at a vacancy or a hydride was checked. Sites with no such form, which can be most of them, give no value. Two sites that lead to one form count once, and a quantity is over those that have it in all its methods. The methods share their atoms, so they can agree on a difference that is only the sample's scatter."], "members": [{"member": "In:Ga:Zn = 1:1:0, cooled at 10 K/ps", "note": "Over 8 values, with a standard error of about 0.02. In 1, the form relaxes to another structure in HSE06.", "r²SCAN": 0.18}, {"member": "In:Ga:Zn = 1:1:1, cooled at 10 K/ps", "note": "Over 15 values, with a standard error of about 0.02. In 2, the form leaves a lasting rearrangement of the film. In 1, the form relaxes to another structure in HSE06.", "r²SCAN": 0.14}, {"member": "In:Ga:Zn = 1:1:2, cooled at 30 K/ps", "note": "Over 8 values, with a standard error of about 0.03. In 1, the form leaves a lasting rearrangement of the film.", "r²SCAN": 0.19}, {"member": "In:Ga:Zn = 1:1:4, cooled at 10 K/ps", "note": "Over 6 values, with a standard error of about 0.02. In 1, the form relaxes to another structure in HSE06.", "r²SCAN": 0.15}]}, {"quantity": "the mean over a film of the change from the perfect film in the mean initial-state shift of the O within 4 Å of the defect at charge 0, in eV", "methods_and_checks": ["Plane-wave PAW DFT in VASP 6.6.1, with the potentials In_d, Ga_d_GW, Zn, O and H, at 450 eV, in a periodic amorphous cell of about 72 metal atoms, made self-consistent at the one k-point (¼, ¼, ¼). Each run begins with a rough one in PBEsol, which in a charged cell gives a BRMIX warning, as it starts from neutral atoms. Every run is a single point at a structure that r²SCAN relaxed in our DFT code, in a cell that a learned potential had quenched. A defect's structure is a minimum from a search about one site. It needn't be the lowest there, nor its charge the stable one. The cell has one defect for about 100 O, and a uniform background cancels any charge. Its O are matched to the perfect film's by the least movement, which also names any vacant site, and a distance from the defect is from the nearest of that site and its H. r²SCAN and LAK are meta-GGAs, and HSE06 is a screened hybrid. A shift is a core electron's binding energy, as XPS sees it, less its element's mean in the perfect cell. An initial-state shift has no hole, and is that of the depth of r²SCAN's 1s level, for the metals too. A shift with the hole comes from the cost in total energy of taking an electron from one atom's O 1s, In 3d, Ga 2p or Zn 2p shell and out of the cell, while the valence electrons relax, without spin, and the atoms and the other core electrons are held. That cost less the 1s level's depth is set against its mean over eight O, or two atoms of that metal, drawn at random from the perfect cell, and the difference is added to the initial-state shift. A defect's cell is aligned with the perfect one on the levels of the half of the atoms that lie furthest from the defect. The atoms described are any hydroxyl's O, the nearest metal to any H on metal and, where electrons are trapped, the nearby metal or pair of metals whose spheres gain most s electrons in r²SCAN. Beside an H, those must also match the metals that hold the electrons in our DFT code. If that leaves no O or no metal, the most changed one is added, which is that within 4 Å whose 1s level the defect moves most, up or down. In, Ga and Zn count as bonded to O within 2.65, 2.35 and 2.5 Å, and to H within 2.45, 2.2 and 2.25, and H to O within 1.3. An initial-state shift can have the wrong sign beside a defect: in our first 450 or so defects, r²SCAN's hole added 0.4 to 1.0 eV at a hydroxyl, and took 0.3 to 1.0 eV from a metal with trapped electrons, 0.2 ± 0.1 from a hydride's metal and 0.1 ± 0.2 from an O beside a vacancy. Beside a charged defect that was alone, with no free carriers, the shifts would be roughly 0.2 eV higher for each positive charge and lower for each negative one, which can be 100% of them, and that isn't added. The few drawn atoms leave the zero of the shifts with a hole unsure by about 0.04 eV, or 8% of a shift of 0.5 eV. In five defects' cells, a cutoff of 600 eV or four k-points moved r²SCAN's shifts by at most 0.01 eV, or 2% of their mean size. Between gases, such shifts were within about 5% of those of PySCF with all electrons, though each metal had only two or three gases. No larger cell was tried, and no second code has repeated a film. Against hydroxyls' measured O 1s shifts in eight crystalline hydroxides and oxyhydroxides, r²SCAN's were 14% (0.16 eV) off on average, mostly too small, which passes our bar of 25%. LAK's and HSE06's were 12% off. In amorphous InGaZnO₄, ZnGa₂O₄ and ZnAl₂O₄, seven separations of O 1s from a metal's line, less the same in that metal's own oxide, were 92% (0.23 eV) off in r²SCAN, which misses that bar, though the sources themselves scatter by 0.1 to 0.3 eV. The shifts of metal–metal bonds in GaSe and InSe had the right sign and were 33% too small, but are too few for a test. No shift at a vacancy or a hydride was checked. Sites with no such form, which can be most of them, give no value. Two sites that lead to one form count once, and a quantity is over those that have it in all its methods. The methods share their atoms, so they can agree on a difference that is only the sample's scatter."], "members": [{"member": "In:Ga:Zn = 1:1:0, cooled at 10 K/ps", "note": "Over 8 values, with a standard error of about 0.02. In 2, the form leaves a lasting rearrangement of the film.", "r²SCAN": -0.01}, {"member": "In:Ga:Zn = 1:1:1, cooled at 10 K/ps", "note": "Over 15 values, with a standard error of about 0.02. In 6, the form leaves a lasting rearrangement of the film. In 1, the form relaxes to another structure in HSE06.", "r²SCAN": 0.0}, {"member": "In:Ga:Zn = 1:1:2, cooled at 30 K/ps", "note": "Over 8 values, with a standard error of about 0.02. In 2, the form leaves a lasting rearrangement of the film.", "r²SCAN": 0.03}, {"member": "In:Ga:Zn = 1:1:4, cooled at 10 K/ps", "note": "Over 6 values, with a standard error of about 0.02. In 2, the form leaves a lasting rearrangement of the film.", "r²SCAN": 0.03}]}, {"quantity": "the mean over a film of the change from the perfect film in the number of the cell's O other than a hydroxyl's with an initial-state shift of over +0.8 eV at charge +2", "methods_and_checks": ["Plane-wave PAW DFT in VASP 6.6.1, with the potentials In_d, Ga_d_GW, Zn, O and H, at 450 eV, in a periodic amorphous cell of about 72 metal atoms, made self-consistent at the one k-point (¼, ¼, ¼). Each run begins with a rough one in PBEsol, which in a charged cell gives a BRMIX warning, as it starts from neutral atoms. Every run is a single point at a structure that r²SCAN relaxed in our DFT code, in a cell that a learned potential had quenched. A defect's structure is a minimum from a search about one site. It needn't be the lowest there, nor its charge the stable one. The cell has one defect for about 100 O, and a uniform background cancels any charge. Its O are matched to the perfect film's by the least movement, which also names any vacant site, and a distance from the defect is from the nearest of that site and its H. r²SCAN and LAK are meta-GGAs, and HSE06 is a screened hybrid. A shift is a core electron's binding energy, as XPS sees it, less its element's mean in the perfect cell. An initial-state shift has no hole, and is that of the depth of r²SCAN's 1s level, for the metals too. A shift with the hole comes from the cost in total energy of taking an electron from one atom's O 1s, In 3d, Ga 2p or Zn 2p shell and out of the cell, while the valence electrons relax, without spin, and the atoms and the other core electrons are held. That cost less the 1s level's depth is set against its mean over eight O, or two atoms of that metal, drawn at random from the perfect cell, and the difference is added to the initial-state shift. A defect's cell is aligned with the perfect one on the levels of the half of the atoms that lie furthest from the defect. The atoms described are any hydroxyl's O, the nearest metal to any H on metal and, where electrons are trapped, the nearby metal or pair of metals whose spheres gain most s electrons in r²SCAN. Beside an H, those must also match the metals that hold the electrons in our DFT code. If that leaves no O or no metal, the most changed one is added, which is that within 4 Å whose 1s level the defect moves most, up or down. In, Ga and Zn count as bonded to O within 2.65, 2.35 and 2.5 Å, and to H within 2.45, 2.2 and 2.25, and H to O within 1.3. An initial-state shift can have the wrong sign beside a defect: in our first 450 or so defects, r²SCAN's hole added 0.4 to 1.0 eV at a hydroxyl, and took 0.3 to 1.0 eV from a metal with trapped electrons, 0.2 ± 0.1 from a hydride's metal and 0.1 ± 0.2 from an O beside a vacancy. Beside a charged defect that was alone, with no free carriers, the shifts would be roughly 0.2 eV higher for each positive charge and lower for each negative one, which can be 100% of them, and that isn't added. The few drawn atoms leave the zero of the shifts with a hole unsure by about 0.04 eV, or 8% of a shift of 0.5 eV. In five defects' cells, a cutoff of 600 eV or four k-points moved r²SCAN's shifts by at most 0.01 eV, or 2% of their mean size. Between gases, such shifts were within about 5% of those of PySCF with all electrons, though each metal had only two or three gases. No larger cell was tried, and no second code has repeated a film. Against hydroxyls' measured O 1s shifts in eight crystalline hydroxides and oxyhydroxides, r²SCAN's were 14% (0.16 eV) off on average, mostly too small, which passes our bar of 25%. LAK's and HSE06's were 12% off. In amorphous InGaZnO₄, ZnGa₂O₄ and ZnAl₂O₄, seven separations of O 1s from a metal's line, less the same in that metal's own oxide, were 92% (0.23 eV) off in r²SCAN, which misses that bar, though the sources themselves scatter by 0.1 to 0.3 eV. The shifts of metal–metal bonds in GaSe and InSe had the right sign and were 33% too small, but are too few for a test. No shift at a vacancy or a hydride was checked. Sites with no such form, which can be most of them, give no value. Two sites that lead to one form count once, and a quantity is over those that have it in all its methods. The methods share their atoms, so they can agree on a difference that is only the sample's scatter."], "members": [{"member": "In:Ga:Zn = 1:1:0, cooled at 10 K/ps", "note": "Over 8 values, with a standard error of about 0.58. In 1, the form relaxes to another structure in HSE06.", "r²SCAN": 1.88}, {"member": "In:Ga:Zn = 1:1:1, cooled at 10 K/ps", "note": "Over 15 values, with a standard error of about 0.50. In 2, the form leaves a lasting rearrangement of the film. In 1, the form relaxes to another structure in HSE06.", "r²SCAN": 1.33}, {"member": "In:Ga:Zn = 1:1:2, cooled at 30 K/ps", "note": "Over 8 values, with a standard error of about 0.33. In 1, the form leaves a lasting rearrangement of the film.", "r²SCAN": 1.38}, {"member": "In:Ga:Zn = 1:1:4, cooled at 10 K/ps", "note": "Over 6 values, with a standard error of about 0.54. In 1, the form relaxes to another structure in HSE06.", "r²SCAN": 0.83}]}, {"quantity": "the mean over a film of the change from the perfect film in the number of the cell's O with an initial-state shift of over +0.8 eV at charge 0", "methods_and_checks": ["Plane-wave PAW DFT in VASP 6.6.1, with the potentials In_d, Ga_d_GW, Zn, O and H, at 450 eV, in a periodic amorphous cell of about 72 metal atoms, made self-consistent at the one k-point (¼, ¼, ¼). Each run begins with a rough one in PBEsol, which in a charged cell gives a BRMIX warning, as it starts from neutral atoms. Every run is a single point at a structure that r²SCAN relaxed in our DFT code, in a cell that a learned potential had quenched. A defect's structure is a minimum from a search about one site. It needn't be the lowest there, nor its charge the stable one. The cell has one defect for about 100 O, and a uniform background cancels any charge. Its O are matched to the perfect film's by the least movement, which also names any vacant site, and a distance from the defect is from the nearest of that site and its H. r²SCAN and LAK are meta-GGAs, and HSE06 is a screened hybrid. A shift is a core electron's binding energy, as XPS sees it, less its element's mean in the perfect cell. An initial-state shift has no hole, and is that of the depth of r²SCAN's 1s level, for the metals too. A shift with the hole comes from the cost in total energy of taking an electron from one atom's O 1s, In 3d, Ga 2p or Zn 2p shell and out of the cell, while the valence electrons relax, without spin, and the atoms and the other core electrons are held. That cost less the 1s level's depth is set against its mean over eight O, or two atoms of that metal, drawn at random from the perfect cell, and the difference is added to the initial-state shift. A defect's cell is aligned with the perfect one on the levels of the half of the atoms that lie furthest from the defect. The atoms described are any hydroxyl's O, the nearest metal to any H on metal and, where electrons are trapped, the nearby metal or pair of metals whose spheres gain most s electrons in r²SCAN. Beside an H, those must also match the metals that hold the electrons in our DFT code. If that leaves no O or no metal, the most changed one is added, which is that within 4 Å whose 1s level the defect moves most, up or down. In, Ga and Zn count as bonded to O within 2.65, 2.35 and 2.5 Å, and to H within 2.45, 2.2 and 2.25, and H to O within 1.3. An initial-state shift can have the wrong sign beside a defect: in our first 450 or so defects, r²SCAN's hole added 0.4 to 1.0 eV at a hydroxyl, and took 0.3 to 1.0 eV from a metal with trapped electrons, 0.2 ± 0.1 from a hydride's metal and 0.1 ± 0.2 from an O beside a vacancy. Beside a charged defect that was alone, with no free carriers, the shifts would be roughly 0.2 eV higher for each positive charge and lower for each negative one, which can be 100% of them, and that isn't added. The few drawn atoms leave the zero of the shifts with a hole unsure by about 0.04 eV, or 8% of a shift of 0.5 eV. In five defects' cells, a cutoff of 600 eV or four k-points moved r²SCAN's shifts by at most 0.01 eV, or 2% of their mean size. Between gases, such shifts were within about 5% of those of PySCF with all electrons, though each metal had only two or three gases. No larger cell was tried, and no second code has repeated a film. Against hydroxyls' measured O 1s shifts in eight crystalline hydroxides and oxyhydroxides, r²SCAN's were 14% (0.16 eV) off on average, mostly too small, which passes our bar of 25%. LAK's and HSE06's were 12% off. In amorphous InGaZnO₄, ZnGa₂O₄ and ZnAl₂O₄, seven separations of O 1s from a metal's line, less the same in that metal's own oxide, were 92% (0.23 eV) off in r²SCAN, which misses that bar, though the sources themselves scatter by 0.1 to 0.3 eV. The shifts of metal–metal bonds in GaSe and InSe had the right sign and were 33% too small, but are too few for a test. No shift at a vacancy or a hydride was checked. Sites with no such form, which can be most of them, give no value. Two sites that lead to one form count once, and a quantity is over those that have it in all its methods. The methods share their atoms, so they can agree on a difference that is only the sample's scatter."], "members": [{"member": "In:Ga:Zn = 1:1:0, cooled at 10 K/ps", "note": "Over 8 values, with a standard error of about 0.27. In 2, the form leaves a lasting rearrangement of the film.", "r²SCAN": 0.0}, {"member": "In:Ga:Zn = 1:1:1, cooled at 10 K/ps", "note": "Over 15 values, with a standard error of about 0.19. In 6, the form leaves a lasting rearrangement of the film. In 1, the form relaxes to another structure in HSE06.", "r²SCAN": 0.33}, {"member": "In:Ga:Zn = 1:1:2, cooled at 30 K/ps", "note": "Over 8 values, with a standard error of about 0.25. In 2, the form leaves a lasting rearrangement of the film.", "r²SCAN": 0.25}, {"member": "In:Ga:Zn = 1:1:4, cooled at 10 K/ps", "note": "Over 6 values, with a standard error of about 0.31. In 2, the form leaves a lasting rearrangement of the film.", "r²SCAN": 0.17}]}, {"quantity": "the mean over a film of the Zn 2p shift of the nearest metal to an H on metal at charge +2, with the hole, in eV", "methods_and_checks": ["Plane-wave PAW DFT in VASP 6.6.1, with the potentials In_d, Ga_d_GW, Zn, O and H, at 450 eV, in a periodic amorphous cell of about 72 metal atoms, made self-consistent at the one k-point (¼, ¼, ¼). Each run begins with a rough one in PBEsol, which in a charged cell gives a BRMIX warning, as it starts from neutral atoms. Every run is a single point at a structure that r²SCAN relaxed in our DFT code, in a cell that a learned potential had quenched. A defect's structure is a minimum from a search about one site. It needn't be the lowest there, nor its charge the stable one. The cell has one defect for about 100 O, and a uniform background cancels any charge. Its O are matched to the perfect film's by the least movement, which also names any vacant site, and a distance from the defect is from the nearest of that site and its H. r²SCAN and LAK are meta-GGAs, and HSE06 is a screened hybrid. A shift is a core electron's binding energy, as XPS sees it, less its element's mean in the perfect cell. An initial-state shift has no hole, and is that of the depth of r²SCAN's 1s level, for the metals too. A shift with the hole comes from the cost in total energy of taking an electron from one atom's O 1s, In 3d, Ga 2p or Zn 2p shell and out of the cell, while the valence electrons relax, without spin, and the atoms and the other core electrons are held. That cost less the 1s level's depth is set against its mean over eight O, or two atoms of that metal, drawn at random from the perfect cell, and the difference is added to the initial-state shift. A defect's cell is aligned with the perfect one on the levels of the half of the atoms that lie furthest from the defect. The atoms described are any hydroxyl's O, the nearest metal to any H on metal and, where electrons are trapped, the nearby metal or pair of metals whose spheres gain most s electrons in r²SCAN. Beside an H, those must also match the metals that hold the electrons in our DFT code. If that leaves no O or no metal, the most changed one is added, which is that within 4 Å whose 1s level the defect moves most, up or down. In, Ga and Zn count as bonded to O within 2.65, 2.35 and 2.5 Å, and to H within 2.45, 2.2 and 2.25, and H to O within 1.3. An initial-state shift can have the wrong sign beside a defect: in our first 450 or so defects, r²SCAN's hole added 0.4 to 1.0 eV at a hydroxyl, and took 0.3 to 1.0 eV from a metal with trapped electrons, 0.2 ± 0.1 from a hydride's metal and 0.1 ± 0.2 from an O beside a vacancy. Beside a charged defect that was alone, with no free carriers, the shifts would be roughly 0.2 eV higher for each positive charge and lower for each negative one, which can be 100% of them, and that isn't added. The few drawn atoms leave the zero of the shifts with a hole unsure by about 0.04 eV, or 8% of a shift of 0.5 eV. In five defects' cells, a cutoff of 600 eV or four k-points moved r²SCAN's shifts by at most 0.01 eV, or 2% of their mean size. Between gases, such shifts were within about 5% of those of PySCF with all electrons, though each metal had only two or three gases. No larger cell was tried, and no second code has repeated a film. Against hydroxyls' measured O 1s shifts in eight crystalline hydroxides and oxyhydroxides, r²SCAN's were 14% (0.16 eV) off on average, mostly too small, which passes our bar of 25%. LAK's and HSE06's were 12% off. In amorphous InGaZnO₄, ZnGa₂O₄ and ZnAl₂O₄, seven separations of O 1s from a metal's line, less the same in that metal's own oxide, were 92% (0.23 eV) off in r²SCAN, which misses that bar, though the sources themselves scatter by 0.1 to 0.3 eV. The shifts of metal–metal bonds in GaSe and InSe had the right sign and were 33% too small, but are too few for a test. No shift at a vacancy or a hydride was checked. Sites with no such form, which can be most of them, give no value. Two sites that lead to one form count once, and a quantity is over those that have it in all its methods. The methods share their atoms, so they can agree on a difference that is only the sample's scatter."], "members": [{"member": "In:Ga:Zn = 1:1:1, cooled at 10 K/ps", "note": "Over 5 values, with a standard error of about 0.20. In 1, the form leaves a lasting rearrangement of the film.", "r²SCAN": 0.57, "LAK": 0.57, "HSE06": 0.6}, {"member": "In:Ga:Zn = 1:1:2, cooled at 30 K/ps", "note": "Over 6 values, with a standard error of about 0.08. In 1, the form leaves a lasting rearrangement of the film.", "r²SCAN": 0.41, "LAK": 0.37, "HSE06": 0.43}], "agreement": {"margin": 0.28, "all methods": {"on_each_member's_sign": {"agree": 2, "disagree": 0}, "on_each_pair's_order": {"agree": 0, "disagree": 0, "too_close_to_tell": 1}}, "LAK against r²SCAN": {"on_each_member's_sign": {"agree": 2, "disagree": 0}, "on_each_pair's_order": {"agree": 0, "disagree": 0, "too_close_to_tell": 1}, "mean_difference": -0.02, "mean_absolute_difference_as_percent_of_the_mean_size": 4.1, "mean_absolute_difference_in_changes_between_members_as_percent_of_their_mean_size": null}, "HSE06 against r²SCAN": {"on_each_member's_sign": {"agree": 2, "disagree": 0}, "on_each_pair's_order": {"agree": 0, "disagree": 0, "too_close_to_tell": 1}, "mean_difference": 0.025, "mean_absolute_difference_as_percent_of_the_mean_size": 5.1, "mean_absolute_difference_in_changes_between_members_as_percent_of_their_mean_size": null}}}, {"quantity": "the mean over a film of the Zn 2p shift of the nearest metal to an H on metal at charge 0, with the hole, in eV", "methods_and_checks": ["Plane-wave PAW DFT in VASP 6.6.1, with the potentials In_d, Ga_d_GW, Zn, O and H, at 450 eV, in a periodic amorphous cell of about 72 metal atoms, made self-consistent at the one k-point (¼, ¼, ¼). Each run begins with a rough one in PBEsol, which in a charged cell gives a BRMIX warning, as it starts from neutral atoms. Every run is a single point at a structure that r²SCAN relaxed in our DFT code, in a cell that a learned potential had quenched. A defect's structure is a minimum from a search about one site. It needn't be the lowest there, nor its charge the stable one. The cell has one defect for about 100 O, and a uniform background cancels any charge. Its O are matched to the perfect film's by the least movement, which also names any vacant site, and a distance from the defect is from the nearest of that site and its H. r²SCAN and LAK are meta-GGAs, and HSE06 is a screened hybrid. A shift is a core electron's binding energy, as XPS sees it, less its element's mean in the perfect cell. An initial-state shift has no hole, and is that of the depth of r²SCAN's 1s level, for the metals too. A shift with the hole comes from the cost in total energy of taking an electron from one atom's O 1s, In 3d, Ga 2p or Zn 2p shell and out of the cell, while the valence electrons relax, without spin, and the atoms and the other core electrons are held. That cost less the 1s level's depth is set against its mean over eight O, or two atoms of that metal, drawn at random from the perfect cell, and the difference is added to the initial-state shift. A defect's cell is aligned with the perfect one on the levels of the half of the atoms that lie furthest from the defect. The atoms described are any hydroxyl's O, the nearest metal to any H on metal and, where electrons are trapped, the nearby metal or pair of metals whose spheres gain most s electrons in r²SCAN. Beside an H, those must also match the metals that hold the electrons in our DFT code. If that leaves no O or no metal, the most changed one is added, which is that within 4 Å whose 1s level the defect moves most, up or down. In, Ga and Zn count as bonded to O within 2.65, 2.35 and 2.5 Å, and to H within 2.45, 2.2 and 2.25, and H to O within 1.3. An initial-state shift can have the wrong sign beside a defect: in our first 450 or so defects, r²SCAN's hole added 0.4 to 1.0 eV at a hydroxyl, and took 0.3 to 1.0 eV from a metal with trapped electrons, 0.2 ± 0.1 from a hydride's metal and 0.1 ± 0.2 from an O beside a vacancy. Beside a charged defect that was alone, with no free carriers, the shifts would be roughly 0.2 eV higher for each positive charge and lower for each negative one, which can be 100% of them, and that isn't added. The few drawn atoms leave the zero of the shifts with a hole unsure by about 0.04 eV, or 8% of a shift of 0.5 eV. In five defects' cells, a cutoff of 600 eV or four k-points moved r²SCAN's shifts by at most 0.01 eV, or 2% of their mean size. Between gases, such shifts were within about 5% of those of PySCF with all electrons, though each metal had only two or three gases. No larger cell was tried, and no second code has repeated a film. Against hydroxyls' measured O 1s shifts in eight crystalline hydroxides and oxyhydroxides, r²SCAN's were 14% (0.16 eV) off on average, mostly too small, which passes our bar of 25%. LAK's and HSE06's were 12% off. In amorphous InGaZnO₄, ZnGa₂O₄ and ZnAl₂O₄, seven separations of O 1s from a metal's line, less the same in that metal's own oxide, were 92% (0.23 eV) off in r²SCAN, which misses that bar, though the sources themselves scatter by 0.1 to 0.3 eV. The shifts of metal–metal bonds in GaSe and InSe had the right sign and were 33% too small, but are too few for a test. No shift at a vacancy or a hydride was checked. Sites with no such form, which can be most of them, give no value. Two sites that lead to one form count once, and a quantity is over those that have it in all its methods. The methods share their atoms, so they can agree on a difference that is only the sample's scatter."], "members": [{"member": "In:Ga:Zn = 1:1:1, cooled at 10 K/ps", "note": "Over 14 values, with a standard error of about 0.08. In 5, the form leaves a lasting rearrangement of the film. In 2, the form relaxes to another structure in HSE06.", "r²SCAN": 0.16, "LAK": 0.14, "HSE06": 0.15}, {"member": "In:Ga:Zn = 1:1:2, cooled at 30 K/ps", "note": "Over 7 values, with a standard error of about 0.14. In 1, the form leaves a lasting rearrangement of the film.", "r²SCAN": 0.09, "LAK": 0.05, "HSE06": 0.08}, {"member": "In:Ga:Zn = 1:1:4, cooled at 10 K/ps", "note": "Over 7 values, with a standard error of about 0.09. In 2, the form leaves a lasting rearrangement of the film.", "r²SCAN": 0.23, "LAK": 0.22, "HSE06": 0.22}], "agreement": {"margin": 0.19, "all methods": {"on_each_member's_sign": {"agree": 1, "disagree": 0, "too_close_to_tell": 2}, "on_each_pair's_order": {"agree": 0, "disagree": 0, "too_close_to_tell": 3}}, "LAK against r²SCAN": {"on_each_member's_sign": {"agree": 1, "disagree": 0, "too_close_to_tell": 2}, "on_each_pair's_order": {"agree": 0, "disagree": 0, "too_close_to_tell": 3}, "mean_difference": -0.0233, "mean_absolute_difference_as_percent_of_the_mean_size": null, "mean_absolute_difference_in_changes_between_members_as_percent_of_their_mean_size": null}, "HSE06 against r²SCAN": {"on_each_member's_sign": {"agree": 1, "disagree": 0, "too_close_to_tell": 2}, "on_each_pair's_order": {"agree": 0, "disagree": 0, "too_close_to_tell": 3}, "mean_difference": -0.01, "mean_absolute_difference_as_percent_of_the_mean_size": null, "mean_absolute_difference_in_changes_between_members_as_percent_of_their_mean_size": null}}}]}